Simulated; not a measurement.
{"formula": "BiSiSe3", "space_group": "R-3", "property": "Bader charges", "method": {"name": "r²SCAN+rVV10, with Bader's analysis of the density", "program": "our DFT code", "known_error": "In our tests on over 100 crystals, our DFT code's and VASP's mean charges of an element differed by 0.01 e in the median, and by about 0.3 e at most, in perchlorates, where our DFT code's match a calculation with all the electrons."}, "notes": ["A Bader charge is not an oxidation state: in a salt it's usually smaller, and in an alloy it also counts how the atoms share the space.", "Our own script averages the atoms' charges, and gives any maximum of the density on a bond between two like atoms of a non-metal or metalloid to those atoms.", "The values leave out spin–orbit coupling.", "The remaining notes are on the crystal's structure and ground state.", "The ground state's two gaps alone don't show whether spin–orbit coupling has inverted the bands.", "Without spin–orbit coupling, the gap in r²SCAN+rVV10 of a compound of Pb, Bi or Po can be far wider than the real one, as it is in PbTe and Bi₂Te₃.", "With spin–orbit coupling a gap in r²SCAN+rVV10 is usually too narrow, unless the bands are inverted, so it needn't be nearer the real one than the gap without."], "values": {"mean_charges_e": {"Bi": 1.11, "Si": 1.64, "Se": -0.92}, "mean_basin_volumes_Å3": {"Bi": 24.0, "Si": 10.8, "Se": 34.0}}, "structure": {"cell": {"a": 6.797, "c": 20.546}, "sites": [["Bi", "6c", 0, 0, 0.167], ["Si", "6c", 0, 0, 0.4442], ["Se", "18f", 0.0017, 0.3206, 0.5908]], "relaxed_in": "r²SCAN+rVV10", "starting_structure": "a guess, made by putting other elements into another crystal's structure, and relaxing or resizing it with learned potentials"}, "ground_state": {"method": "r²SCAN+rVV10", "program": "our DFT code", "energy_above_hull_meV_per_atom": 0, "magnetic_order": "none"}, "run_times": {"this_property": ["Our DFT code, r²SCAN+rVV10 single point with Bader charges (10 atoms, 196 k-points): 39 s on 4 vCPUs (Intel Xeon)."]}}